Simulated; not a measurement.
{"formula": "BaNiCo2Cl8", "space_group": "P-3", "property": "relaxed structure and formation energy", "method": {"name": "r²SCAN+U (U = 2.4 eV on Ni and 2.3 eV on Co)", "program": "dft", "known_error": "On oxides and halides with a U in our tests, it missed measured formation enthalpies by 0.03 eV per atom and volumes by 1% on average. Its competing phases and elements may have used any of our builds. Put on one zero, their energies agreed within 0.13 meV per atom in nine of ten, but about one magnetic run in fifty ended in another state."}, "notes": ["A learned potential took the relaxation's first steps, and DFT finished it. No distortion of lower symmetry was looked for, except any that an order of spins or orbitals brings, so the crystal may be unstable against one.", "The hull is built from a list of measured and predicted phases of these elements, in the same method. Most of those were relaxed by a learned potential and then loosely by DFT, which in a few left the potential's cell as it was.", "The energies of the metals with a U, and of O₂, F₂ and Cl₂, each have a shift that is fitted to measured formation enthalpies.", "A label such as Cl1 counts that element's sites, in the structure's order.", "The formation energy is relative to bcc Ba, Ni's fitted energy, Co's fitted energy and Cl₂'s fitted energy.", "Our list of phases has no other structure of this formula, so none was compared.", "In our tests on five chlorides and bromides, the gap in r²SCAN with a U was up to 1.5 eV too narrow.", "r²SCAN+U can choose the wrong magnetic order, or give one to a crystal that really has none."], "caution": "Some of these results are doubtful; see the notes after them.", "values": {"formation_energy_eV_per_atom": -1.472, "energy_above_hull_meV_per_atom": 60, "band_gap_eV": 3.2, "gap_is_direct": false, "least_direct_gap_eV": 3.42, "density_g_per_cm3": 3.46, "volume_Å3_per_atom": 23.89, "magnetic_order": "ferrimagnetic", "kind_of_order_is_decided_in_this_method": true, "net_moment_μB_per_formula_unit": 4.0, "dimensions_of_bonding": 3, "is_polar": false, "nearest_neighbours_Å": {"Co–Cl": 2.27, "Ni–Cl": 2.4, "Ba–Cl": 3.41}, "neighbours": {"Ba": "12 Cl (6 at 3.41 and 6 at 3.59 Å) [BaCl₁₂ cuboctahedron]", "Ni": "6 Cl at 2.40 Å [NiCl₆ octahedron, angles 87 to 93°]", "Co": "4 Cl (1 at 2.27 and 3 at 2.28 Å) [CoCl₄, with angles of 102 and 116°]", "Cl1": "1 Co at 2.27 Å and 3 Ba at 3.59 Å", "Cl2": "1 Co at 2.28 Å, 1 Ni at 2.40 Å (Co–Cl–Ni 121°) and 1 Ba at 3.41 Å"}, "lowest_mixture_of_other_formulas": [{"formula": "CoCl2", "space_group": "R-3m", "share_of_atoms": 0.5, "formation_energy_eV_per_atom": -1.074, "structure_is_from": "the Materials Project"}, {"formula": "BaCl2", "space_group": "Fm-3m", "share_of_atoms": 0.25, "formation_energy_eV_per_atom": -2.935, "structure_is_from": "the Materials Project"}, {"formula": "NiCl2", "space_group": "R-3m", "share_of_atoms": 0.25, "formation_energy_eV_per_atom": -1.044, "structure_is_from": "the Materials Project"}], "energy_above_that_mixture_meV_per_atom": 60}, "structure": {"cell": {"a": 6.21, "c": 8.582}, "sites": [["Ba", "1a", 0, 0, 0], ["Ni", "1b", 0, 0, 0.5], ["Co", "2d", "1/3", "2/3", 0.2748], ["Cl", "2d", "1/3", "2/3", 0.0104], ["Cl", "6g", 0.0168, 0.3157, 0.6702]], "relaxed_in": "r²SCAN+U (U = 2.4 eV on Ni and 2.3 eV on Co)", "before_relaxation": {"source": "a calculated one from the Alexandria database", "space_group": "P-3", "cell": {"a": 6.247, "c": 8.623}, "sites": [["Ba", "1a", 0, 0, 0], ["Ni", "1b", 0, 0, 0.5], ["Co", "2d", "1/3", "2/3", 0.2725], ["Cl", "2d", "1/3", "2/3", 0.0113], ["Cl", "6g", 0.0039, 0.3073, 0.6714]]}}, "notes_on_the_results": {"notes": ["Through its 12 Cl, Ba shares faces with 2 Ni, and edges with 6 Ba and 6 Co. Through its 6 Cl, Ni shares faces with 2 Ba, and corners with 6 Co. Through its 4 Cl, Co shares edges with 3 Ba, and corners with 3 Ni.", "The BaCl₂ in the mixture lies 4 meV per atom below its usual form, which is in space group Pnma (COD 1528836).", "Occupations of the d shells' natural orbitals, out of 1 for each spin, with U = 2.3 eV on Co and 2.4 eV on Ni: Ni, majority 1.00 × 5 and minority 1.00 × 3, 0.18 × 2; Co, majority 1.00 × 2, 0.99 × 3 and minority 0.99 × 2, 0.12, 0.11 × 2.", "The electrons with a U may settle in several states, and this is the lowest that a search found in this cell.", "The band gap runs from the top of the valence bands at a point near k = (0.03, 0.15, 0.08) in the minority spin to the bottom of the conduction bands at a point near k = (0.38, −0.22, 0.38) in the other. The least direct gap within one spin lies at M. Here k is in the reciprocal axes of the conventional cell."]}, "run_times": {"relaxation_and_ground_state": ["The learned potential PET-OMat, first guess at the structure, which DFT may not use (12 atoms): 10 s on 4 vCPUs (AMD EPYC).", "r²SCAN+U single point, 11 runs (spin-polarised): from 5 s (12 atoms, 18 k-points, light settings) to 11 s (24 atoms, 12 k-points, light settings) on 4 vCPUs (AMD EPYC), summing to 84 s.", "r²SCAN+U single point, 7 runs (spin-polarised): from 5 s (24 atoms, 12 k-points, light settings) to 17 s (12 atoms, 144 k-points) on 16 vCPUs, summing to 60 s.", "r²SCAN+U search for the lowest filling of the orbitals, 2 runs (12 atoms, 12 k-points, spin-polarised, light settings): 8 to 23 s each on 4 vCPUs (AMD EPYC).", "r²SCAN+U relaxation (12 atoms, 36 k-points, spin-polarised, 4 steps): 10 s on 16 vCPUs (Intel Xeon).", "r²SCAN+U single point (12 atoms, 24 k-points, light settings): 4 s on 4 vCPUs (AMD EPYC).", "r²SCAN+U single point with band energies, 3 runs (12 atoms, 144 k-points, spin-polarised): from 9 s (bands at 30 k-points) to 11 s (bands at 41 k-points) on 16 vCPUs (AMD EPYC), summing to 30 s.", "Together these used 35 vCPU-minutes."]}}